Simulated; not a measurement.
{"formula": "CaPd3P", "space_group": "Aea2", "property": "surface energy and work function", "of": {"face": "(1 1 1)", "terminations": ["P, with Pd at 0.14 Å beneath it as cut", "P, with Pd at 0.32 Å beneath it as cut"]}, "method": {"name": "r²SCAN on a slab", "program": "dft", "known_error": "In our r²SCAN tests, work functions were 0.2 eV too low on average and up to 0.7 (37 faces of 16 crystals), and five elements' mean surface energies within 21% of measurement; compounds' are untested."}, "notes": ["The surface stress is rough: in our test on one face of a metal, it went from 0.8 to 1.9 N/m with the mesh and the thickness.", "The slab's two sides differ, so its energy and stress are their means, and any pair of numbers is in the order of the terminations.", "The slab is bare and stoichiometric. A learned potential (PET-OMat) chose its cut and starting positions, from which r²SCAN relaxed it, with its middle held. A reconstruction may have been missed, and no other thickness was tried."], "structure": {"cell": {"a": 8.895, "b": 9.136, "c": 8.773}, "sites": [["Ca", "4a", 0, 0, 0], ["Ca", "4a", 0, 0, 0.449], ["Pd", "8b", 0.0434, 0.219, 0.7096], ["Pd", "8b", 0.2161, 0.2524, 0.9809], ["Pd", "8b", 0.2221, 0.4497, 0.2298], ["P", "8b", 0.1946, 0.1865, 0.2399]], "relaxed_in": "r²SCAN", "starting_structure": "a calculated one from the Open Quantum Materials Database", "slab": {"atoms": 40, "thickness_A": 10.3, "surface_cell": {"a": 6.33, "b": 10.92, "gamma": 88.7}}}, "values": {"mean_surface_energy_J_per_m2": 1.19, "work_function_eV": [4.46, 4.38], "mean_tensile_surface_stress_averaged_over_directions_N_per_m": 1.1, "outer_atoms_move_out_from_slab_middle_A": [{"P": 0.05}, {"P": -0.15}]}, "ground_state": {"method": "r²SCAN", "program": "dft", "energy_above_hull_meV_per_atom": 0, "magnetic_order": "none"}, "notes_on_the_results": {"notes": ["The cut breaks 17.4 Ca–Pd (2.98 to 3.43 Å), 13.0 Pd–Pd (2.83 to 3.07 Å) and 8.7 Pd–P (2.34 to 2.42 Å) bonds per nm², for the two new faces together.", "Another cut of this face gives 1.2 J/m², as the mean of its two sides."]}, "run_times": {"this_property": ["The learned potential PET-OMat, first guess at the structure, which DFT may not use (20 atoms): 8 s on 4 vCPUs (AMD EPYC).", "The learned potential PET-OMat, screening and relaxations of candidate slabs, 3 runs (at most 112 atoms): from 1.7 min (1 face) to 3.4 min (12 faces) on 16 vCPUs, summing to 7.3 min.", "r²SCAN relaxation in a fixed cell, 6 runs (cell with vacuum): from 80 s (40 atoms, 30 k-points, 6 steps) to 5.3 min (80 atoms, 20 k-points, 6 steps) on 16 vCPUs, summing to 18 min.", "r²SCAN single point, 10 runs: from 29 s (20 atoms, 648 k-points) to 5.3 min (80 atoms, 42 k-points, cell with vacuum) on 16 vCPUs, summing to 23 min.", "Together these used 13 vCPU-hours.", "These runs were for 6 cuts of its faces together."]}}